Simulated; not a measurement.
{"formula": "BaBiRuO6", "space_group": "P312", "property": "refractive index and optical absorption", "method": {"name": "r²SCAN by independent particles, moved to HSE06's gap, without excitons, local fields, phonons or spin–orbit coupling", "program": "dft", "known_error": "We have no test on magnets, and in our tests on 54 other crystals with direct gaps over 1.2 eV, it missed the refractive index measured below the gap by 3% on average."}, "notes": ["Spin–orbit coupling, which is left out, may change the gap and this spectrum.", "The onsets share the error of HSE06's gap. In our one test on a magnet of a 4d or 5d metal HSE06's gap was about 2 eV wider than the measured one, and in 44 magnetic insulators of 3d metals it missed by 0.7 eV on average.", "The remaining notes are on the crystal's structure and ground state.", "The magnetic orders were compared without spin–orbit coupling, which is strong on Ru, and can change which is lowest.", "r²SCAN can choose the wrong magnetic order, or give one to a crystal that really has none."], "caution": "Some of these results are doubtful; see the notes after them.", "structure": {"cell": {"a": 5.432, "c": 5.736}, "sites": [["Ba", "1a", 0, 0, 0], ["Bi", "1d", "1/3", "2/3", 0.5], ["Ru", "1f", "2/3", "1/3", 0.5], ["O", "6l", 0.3918, 0.0242, 0.6959]], "relaxed_in": "r²SCAN", "starting_structure": "a calculated one from the Alexandria database"}, "values": {"refractive_index_at_long_wavelengths": 2.31, "electronic_permittivity": 5.36, "refractive_index_at_589_nm": 2.78, "refractive_index_at_589_nm_by_polarisation": {"across c": 3.03, "along c": 2.23}, "birefringence_at_long_wavelengths": 0.349, "birefringence_at_589_nm": 0.857, "abbe_number": null, "onset_of_direct_absorption_at_1_per_μm_eV": 2.18, "onset_above_band_gap_eV": 0.06, "onset_of_direct_absorption_at_10_per_μm_eV": 2.23, "direct_absorption_at_589_nm_per_μm": 0, "efficiency_of_an_ideal_solar_cell_0.5_μm_thick_by_direct_absorption_percent": 18.4}, "ground_state": {"method": "r²SCAN", "program": "dft", "energy_above_hull_meV_per_atom": 12, "magnetic_order": "antiferromagnetic"}, "notes_on_the_results": {"notes": ["Every transition is moved up by 1.18 eV, which makes the least direct gap 2.18 eV, as in HSE06. The band gap in HSE06 is 2.12 eV, and without phonons nothing is absorbed between the two.", "The transition across r²SCAN's least direct gap is weak: its Kane energy 2|p|²/m is 0.10 eV, as a mean over polarisations (0.15 across c and 0.00 along c). That is summed over the 2 transitions within about 0.03 eV of the lowest. No transition at that point up to 3.0 eV higher has a mean Kane energy of 1 eV. But absorption is strong just above that gap, so the transition across the least direct gap doesn't describe the edge.", "Some polarisation reaches 1 per μm at 2.18 eV, and at 2.51 eV all of them do, a spread of 0.33 eV. By axis, it is first reached at 2.18 eV across c and 2.51 eV along c.", "Up to 9 eV, the mean ε₂, smoothed by 0.1 eV, has peaks of 4.1 at 2.8 eV, 5.0 at 4.3 eV and 4.8 at 7.7 eV.", "The mean index rises by 0.0963 from 656 to 486 nm, for an Abbe number of 18.6, which doesn't count, since the crystal absorbs at or near those wavelengths.", "Sunlight (AM1.5G) offers 12.1 mA/cm² above the band gap of 2.12 eV, of which a film 500 nm thick on a mirror, with no reflection at its front, absorbs 11.0 by direct transitions. With only the radiative loss of a perfect absorber with that gap, a film's efficiency would be 18.4%. That is as uncertain as the absorption near the edge.", "The shift exceeds the gap that it corrects, so the strength of the absorption near the edge is uncertain. Where that absorption is strong, the index is uncertain too, even at long wavelengths. In a magnet one shift for all transitions is crude, and those within an ion's own shell, which colour many such crystals, are missing. Its magnetic order, with its orbitals, has less symmetry than the given structure, and so adds to any difference between polarisations. Domains, or warmth, would average that part out. With Bi, spin–orbit coupling could lower the edge by anything from almost nothing to about 1.2 eV, and no value from this spectrum is corrected for that. If p, d or f levels of Bi form a band edge, spin–orbit coupling mixes them, which can brighten a weak or forbidden transition, though not one that parity forbids, and can shrink the spread between polarisations.", "The order of its spins splits polarisations that the given structure makes alike, so the spread of the onsets is unsure, and the birefringence may owe something to that order.", "The remaining notes are on the crystal's structure and ground state.", "A non-collinear magnetic order, of which none was calculated, is likely to be lower.", "In its magnetic order, a distortion shifts atoms by up to 0.01 Å, which is averaged out in the structure that is given.", "Without a U, the gap in r²SCAN of a compound with moments on an open d shell can be several times too narrow."]}, "run_times": {"this_property": ["HSE06 single point with band energies (36 atoms, 16 k-points, bands at 5 k-points, spin-polarised): 2.1 min on 32 vCPUs (AMD EPYC).", "r²SCAN single point with independent-particle optics (36 atoms, 96 k-points, 313 bands, k·p interpolation between the k-points, spin-polarised): 5.2 min on 16 vCPUs (AMD EPYC).", "r²SCAN single point with independent-particle optics (36 atoms, 96 k-points, 1 k-point for the optics, 88 empty bands, spin-polarised): 1.9 min on 16 vCPUs (AMD EPYC).", "Together these used 3.0 vCPU-hours."]}}